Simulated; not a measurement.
{"step": "Cu(CF2C(O)CHC(CF3)O)(cod)* → Cu(CF2C(O)CHC(CF3)O)* + cod*", "abbreviations": {"cod": "1,5-cyclooctadiene, C8H12"}, "face": "η₂-CuAl(001)", "about": "Part of a network of reactions for the thermal atomic layer deposition of CuAl on itself. The slab was cut from the crystal at rev-vdW-DF2's lattice (a = 12.064, b = 4.085, c = 6.914 Å), and is 11.3 Å thick, with its lowest 70% of atoms held and Al and Cu outermost. That cell is monoclinic, with β = 124.9°. In rev-vdW-DF2 it had the lowest surface energy of 43 endings of 6 low-index faces that aren't polar, each in its smallest cell, at chemical potentials midway between those of the film's equilibria with its two neighbouring solids. In rev-vdW-DF2's tests of this slab with Cl, CO and an adatom, a finer k-mesh than the energies' moved an energy of adsorption by up to 0.02 eV (1.6%), a wider cell (where the site was the same) by 0.01 eV (1.1%), and more held layers by 0.05 eV (3.6%), where the percentages are of those energies' mean size. The film is taken to be this form of the crystal, though it may grow in another, or be amorphous.", "method": "Plane-wave PAW DFT in our DFT code. rev-vdW-DF2 made the structures and vibrations, from starts that learned potentials proposed, and r²SCAN+rVV10, optB88-vdW and RPBE are single points on those structures. optB88-vdW is close kin to rev-vdW-DF2, so their agreement shows little, and RPBE has no dispersion, so it binds large fragments too weakly. A star marks what is adsorbed. Each fragment is alone in its cell on a clean face, where a film that grows is crowded and rough. Energies are electronic, with no zero-point energy unless they say so. The slab is Al72Cu66, with its lowest 96 atoms held, in a cell of 1.48 nm² by 30 Å, with a dipole correction. Its k-mesh is 2×2 shifted for structures and 3×3 shifted for energies, which are extrapolated from a Gaussian smearing of 0.2 eV. Each energy had a search for lower electronic states. rev-vdW-DF2's also tested for a magnet, and the other methods have spin only where it found one. Wavenumbers are with the slab held still, so by the reduced mass the stretch of a bond to one of its atoms is too low, by up to about half where that atom is much the lighter. Reactants and products are each at their lowest found, and apart, from runs that aren't among those timed here. Atoms count as bonded within 1.22 times the sum of their covalent radii plus 0.1 Å, and hollows of different stacking aren't told apart.", "search": "The learned potential PET-MAD began 32 scans, and refined the lowest, which it also tried at 24 other places. Another learned potential climbed from 32 copies of the lowest tops. DFT tried 1 of the lowest paths, and a lower one may exist. Moves between sites and conformers are taken to be faster than the step. One calculator jumped between all these structures, which is the likely cause of any warning on its trajectory's energy.", "known_errors": ["Against 15 barriers of small molecules on Ru, Rh, Ir and NiAl, derived from measurements (three are those of functionals that match molecular beams, one of them RPBE), the mean absolute error was 0.41 eV (46% of the mean size) in rev-vdW-DF2, 0.50 (55%) in r²SCAN+rVV10, 0.35 (39%) in optB88-vdW and 0.16 (18%) in RPBE. On average rev-vdW-DF2 put the 7 from the gas 0.56 eV (77%) too low, the 5 splittings on the surface 0.29 eV (31%) too low and the 3 recombinations 0.28 eV (22%) too high. In rev-vdW-DF2, 29 differences between them of over 0.2 eV (0.87 on average) were 58% off, and 86% had the right sign. So rev-vdW-DF2 missed our pass mark (0.2 eV and 25%, with differences under 50% off and 85% right in sign). RPBE met it. Trends between faces are barely tested. No measured case had a halogen, a precursor or a large ligand, or was on Mo or a silicide.", "In all 26 whole reactions that were checked against tabulated enthalpies (of metal halides, carbonyls and RuO₄), all four methods put the way from the gaseous precursor to the film too far uphill, by a mean 1.6 to 1.9 eV a molecule (47% to 57% of the mean size). Their spread doesn't show this error, and how it's shared among the steps is unknown.", "A random 162 steps were searched again on PET-MAD alone, about three times as hard and from another seed. In rev-vdW-DF2 its top was over 0.1 eV lower (about 14% of a typical barrier) in 24, and that much higher in 11. Only 10 of the lower ones were converged saddles that lead to the products, and those were at most 0.5 eV lower.", "As a test of the program alone, VASP made r²SCAN+rVV10 single points on the same structures for 1099 steps of smaller fragments without spin. Its barriers differed from our DFT code's by a mean 0.004 eV (0.6% of their mean size), and by at most 0.03."], "outcome": "On the lowest proposed path DFT couldn't converge this step's saddle, so the barrier is only an estimate, which may be too high or too low. The top is no stationary point: DFT relaxed it with its reacting coordinates held where PET-MAD's path was highest, and with springs on any other bond within the adsorbate that was about to part. Its distances from the slab were held too, as a first relaxation slid away from that point or was otherwise unsound. ", "reaction_energy_eV": {"rev-vdW-DF2": -0.4, "r²SCAN+rVV10": -0.25, "optB88-vdW": -0.35, "RPBE": -0.64, "range": "0.39 eV, 95% of their mean size (0.15 eV without RPBE)", "signs": "agree"}, "in_rev-vdW-DF2": {"apart": {"Cu(CF2C(O)CHC(CF3)O)(cod)*": "Cu to 1 Cu; O to 1 Al (×2); C to 1 Al (×2)", "Cu(CF2C(O)CHC(CF3)O)*": "Cu to 3 Al and 2 Cu; O to 1 Al (×2); C to 1 Al", "cod*": "C to 1 Al (×2)"}, "at_the_top": {"bonds_to_the_slab_Å": {"Cu1–Al(s)": [2.26, 2.54], "Cu1–Cu(s)": [2.76], "C12–Al(s)": [2.04], "C14–Al(s)": [2.34], "H15–Al(s)": [2.01], "O22–Al(s)": [1.77], "O27–Al(s)": [1.84]}, "own_bonds_Å": {"C2–C4": 1.34, "C4–C6": 1.5, "C6–C9": 1.55, "C9–C12": 1.53, "Cu1–C14": 2.1, "C12–C14": 1.54, "C14–C16": 1.55, "C2–C19": 1.5, "C16–C19": 1.53, "O22–C23": 1.34, "C23–C24": 1.45, "C24–C26": 1.35, "Cu1–O27": 2.0, "C26–O27": 1.34, "C26–C28": 1.52, "C28–F29": 1.35, "C28–F30": 1.35, "C28–F31": 1.37, "C23–C32": 1.36, "C32–F33": 1.33, "C32–F34": 1.33}, "bader_charge_e": -2.76, "bader_charges_e": {"Cu1": 0.07, "C2": -0.05, "C4": -0.04, "C6": 0.05, "C9": 0.04, "C12": -0.57, "C14": -0.36, "C16": 0.05, "C19": 0.04, "O22": -1.36, "C23": 0.7, "C24": 0.0, "C26": 0.61, "O27": -1.34, "C28": 1.71, "F29": -0.63, "F30": -0.65, "F31": -0.64, "C32": 1.06, "F33": -0.64, "F34": -0.67}, "work_function_eV": {"clean": 4.1, "with_it": 4.38}, "d_band_centre_of_the_bonded_atoms_when_clean_eV": -3.74, "largest_move_of_a_slab_atom_Å": 0.6, "wavenumbers_cm-1": "18i 21 25 39 46 49 66 76 81 94 100 110 116 125 154 166 168 198 220 231 236 259 272 292 301 309 323 334 362 387 395 407 454 473 483 525 533 559 586 604 613 650 665 685 695 732 797 800 805 824 865 906 919 946 969 982 984 991 1013 1044 1046 1050 1081 1093 1121 1142 1160 1204 1212 1217 1219 1238 1243 1273 1278 1307 1310 1319 1324 1356 1370 1395 1405 1413 1418 1454 1602 1633 1669 2620 2840 2853 2892 2899 2904 2935 2948 2958 2979 3016 3054 3099"}}, "notes": ["Whatever has over nine atoms other than H is in a wider cell than the rest. Each energy is taken against its own cell's clean slab."], "run_times": ["a search for a fragment's poses with the learned potential PET-MAD (172 atoms): 2,373 s on 16 vCPUs (AMD EPYC).", "a search for a step's saddles with the learned potential PET-MAD (172 atoms): 3,617 s on 16 vCPUs (AMD EPYC).", "rev-vdW-DF2 search for a saddle and its ends in our DFT code, with the learned potential PET-MAD choosing the steps, 3 runs (172 atoms): 761 to 17,487 s each on 16 vCPUs (Intel Xeon).", "rev-vdW-DF2 relaxation of a slab in our DFT code (138 atoms): 83 s on 16 vCPUs (AMD EPYC).", "rev-vdW-DF2 single point on a slab in our DFT code, with a search for lower electronic states, 3 runs (138 to 172 atoms): 58 to 1,076 s each on 16 vCPUs (AMD EPYC, Intel Xeon).", "r²SCAN+rVV10 single point on a slab in our DFT code, with a search for lower electronic states, 2 runs (138 to 172 atoms): 311 to 1,225 s each on 16 vCPUs (AMD EPYC, Intel Xeon).", "optB88-vdW single point on a slab in our DFT code, with a search for lower electronic states, 2 runs (138 to 172 atoms): 120 to 238 s each on 16 vCPUs (AMD EPYC, Intel Xeon).", "RPBE single point on a slab in our DFT code, with a search for lower electronic states, 2 runs (138 to 172 atoms): 150 to 166 s each on 16 vCPUs (Intel Xeon).", "searches for saddles and their ends with a learned potential, and not DFT (172 atoms): 57 s on one shared H100.", "rev-vdW-DF2 relaxation of a held top in our DFT code, with the learned potential PET-MAD choosing the steps (172 atoms): 383 s on 16 vCPUs (Intel Xeon).", "rev-vdW-DF2 force constants of an adsorbate by finite differences in our DFT code, 6 runs (172 atoms): 1,047 to 3,412 s each on 16 vCPUs (AMD EPYC, Intel Xeon)."]}